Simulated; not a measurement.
{"formula": "HfAl2", "space_group": "P6_3/mmc", "property": "relaxed structure and ground state", "method": {"name": "PBE+D3", "program": "dft", "in_general": "The crystal is relaxed with density functional theory in a plane-wave PAW code, using PBE+D3, with spin. That is PBE, a GGA functional, with the D3(BJ) correction for dispersion forces. DFT starts from a learned potential's guess (PET-MAD or PET-OMat) where that lies near the starting structure, and from the starting structure too where the guess goes far. A few collinear magnetic orders are tried wherever a moment survives, and the relaxation keeps the starting symmetry unless such an order lowers it. All this is at 0 K, for perfectly ordered crystals, without zero-point energy, spin–orbit coupling or a Hubbard U."}, "structure": {"cell": {"a": 5.2, "c": 8.602}, "sites": [["Hf", "4f", "1/3", "2/3", 0.0643], ["Al", "2a", 0, 0, 0], ["Al", "6h", 0.8292, 0.6584, 0.25]], "relaxed_in": "PBE+D3", "starting_structure": "a calculated one from the Materials Project", "before_relaxation": {"space_group": "P6_3/mmc", "cell": {"a": 5.221, "c": 8.656}, "sites": [["Hf", "4f", "1/3", "2/3", 0.0648], ["Al", "2a", 0, 0, 0], ["Al", "6h", 0.8293, 0.6586, 0.25]]}}, "values": {"volume_Å3_per_atom": 16.79, "density_g_per_cm3": 7.66, "formation_energy_eV_per_atom": -0.469, "band_gap_eV": 0.0, "magnetic_order": "none"}, "notes_on_the_results": {"notes": ["Relaxed HfAl₂: space group P6_3/mmc, 12 atoms in the primitive cell, 16.79 Å³ per atom, 7.66 g/cm³", "Neighbours: Hf has 12 Al (9 at 3.05 and 3 at 3.07 Å) and 4 Hf at 3.20 Å. Al1 has 6 Al at 2.64 Å and 6 Hf at 3.05 Å [icosahedron]. Al2 has 6 Al (2 at 2.54, 2 at 2.64 and 2 at 2.66 Å) and 6 Hf (4 at 3.05 and 2 at 3.07 Å) [icosahedron].", "Formation energy: −0.469 eV per atom, from hcp Hf (space group P6_3/mmc) and fcc Al (space group Fm-3m).", "Magnetism: no moments. No lower state came from starting with parallel spins.", "Band gap (PBE+D3): none, so it is a metal. The density of states at the Fermi level, averaged over about 0.1 eV, is 0.30 per eV per atom."]}, "run_times": {"this_calculation": ["PBE+D3 single point, 5 runs (12 atoms): from 9 s (75 k-points, spin-polarised) to 18 s (600 k-points) on 4 vCPUs (AMD EPYC), summing to 65 s.", "PBE+D3 relaxation (12 atoms, 245 k-points, 5 steps): 16 s on 4 vCPUs (AMD EPYC).", "PBE+D3 single point with band energies (12 atoms, 320 k-points, bands at 125 k-points): 33 s on 4 vCPUs (AMD EPYC).", "s-dftd3, D3 dispersion energies at several volumes (12 atoms): 1 s on 4 vCPUs (AMD EPYC).", "Together these used 7.7 vCPU-minutes."]}}